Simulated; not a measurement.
{"formula": "Y2ScRhAl3Si2", "space_group": "Amm2", "property": "plasma frequency and Fermi velocity", "method": {"name": "r²SCAN", "program": "The DFT code and BoltzTraP2 26.3.1", "known_error": "In our tests on 28 metals, its plasma frequencies missed the measured ones by 13% in the median and were mostly too high, most of all in the magnets Fe and FeSn, at 1.7 and 2.6 times the measured."}, "notes": ["BoltzTraP2 interpolated the bands from 217 irreducible k-points. The sums over the Fermi surface are at 300 K, without spin–orbit coupling. The plasma frequency is Drude's, unscreened. All electrons are taken to have one mean free path λ, which isn't calculated. Correlations that make electrons heavier are left out."], "structure": {"cell": {"a": 4.179, "b": 11.687, "c": 6.821}, "sites": [["Y", "4d", 0, 0.2084, 0], ["Sc", "2a", 0, 0, 0.3763], ["Rh", "2a", 0, 0, 0.7759], ["Al", "2b", 0.5, 0, 0.0244], ["Al", "4e", 0.5, 0.1164, 0.6688], ["Si", "4e", 0.5, 0.1611, 0.2907]], "relaxed_in": "r²SCAN", "starting_structure": "a calculated one from the Open Quantum Materials Database"}, "values": {"plasma_frequency_eV": 2.72, "rms_fermi_velocity_1e5_m_per_s": 4.35, "resistivity_times_mean_free_path_1e-16_ohm_m2": 30.4, "lowest_plasma_frequency_eV": 2.59, "highest_plasma_frequency_eV": 2.92, "resistivity_times_mean_free_path_along_best_axis_1e-16_ohm_m2": 24.0, "resistivity_times_mean_free_path_along_worst_axis_1e-16_ohm_m2": 35.8}, "ground_state": {"method": "r²SCAN", "program": "dft", "energy_above_hull_meV_per_atom": 7, "magnetic_order": "none"}, "notes_on_the_results": {"notes": ["The plasma frequency is 2.92 eV along a, 2.64 along c and 2.59 along b, with a root mean square of 2.72. On their own k-mesh, these sums have 0.28 states per eV and atom at the Fermi level.", "The resistivity times λ is 24.0 × 10⁻¹⁶ Ω m² along a, 34.3 along b and 35.8 along c, with a harmonic mean of 30.4."]}, "run_times": {"this_property": ["r²SCAN single point with band energies (9 atoms, 288 k-points, bands at 92 k-points): 18 s on 4 vCPUs (AMD EPYC).", "r²SCAN single point with band energies, 2 runs (9 atoms, 288 k-points): 10 s (bands at 217 k-points) and 12 s (bands at 320 k-points) on 16 vCPUs (AMD EPYC).", "BoltzTraP2, band interpolation and Boltzmann transport, 2 runs (9 atoms, 6 bands): 4 s (92 irreducible k-points) and 4 s (217 irreducible k-points) on 4 vCPUs (AMD EPYC).", "Together these used 7.6 vCPU-minutes."]}}